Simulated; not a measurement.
{"formula": "PbPdCl4", "space_group": "I-4m2", "property": "spin–orbit splittings at the band edges", "method": {"name": "r²SCAN with spin–orbit coupling", "program": "dft", "known_error": "In our tests on 11 semiconductors with no atom heavier than tellurium, r²SCAN's split-off energies were typically 5% under the measured ones (in Carrier and Wei, arXiv:cond-mat/0403409), while its gaps are usually too narrow, and its spin splittings have had only one test against measurement (Sakano et al., arXiv:1205.3005)."}, "notes": ["The bands, and so the gap, were made self-consistent with spin–orbit coupling, with no atom moved.", "Coordinates of k are in the reciprocal axes of the conventional cell.", "The remaining notes are on the crystal's structure and ground state.", "In our tests on compounds of Rh, Ir, Pd, Pt or Au with oxygen or a halogen, the gap in r²SCAN+rVV10 was typically 30 to 50% narrower than HSE06's, which may itself be too wide."], "values": {"r²SCAN_gap_without_the_coupling_eV": 1.49, "r²SCAN_gap_with_the_coupling_eV": 1.42, "valence_top_at": "near k = (0.02, 0.01, 1)", "conduction_bottom_at": "zone-boundary point k = (0.5, 0.5, 0.5)", "valence_spin_splitting_meV": 7, "valence_spin_splitting_coefficient_α_eV_Å": 0.16, "conduction_spin_splitting_meV": 10}, "structure": {"cell": {"a": 6.789, "c": 7.168}, "sites": [["Pb", "2a", 0, 0, 0], ["Pd", "2c", 0, 0.5, 0.25], ["Cl", "8h", 0.2401, 0.7401, 0.25]], "relaxed_in": "r²SCAN+rVV10", "starting_structure": "a calculated one from the Alexandria database"}, "ground_state": {"method": "r²SCAN+rVV10", "program": "dft", "energy_above_hull_meV_per_atom": 69, "magnetic_order": "none"}, "notes_on_the_results": {"notes": ["Without the coupling, the valence edge at the zone-boundary point k = (0, 0, 1) has three levels within 127 meV. With it, the second pair of levels there lies 188 meV lower than the first, and the third 212 meV lower. The closest fit to one threefold level has a split-off energy of 156 meV, with the reverse of the coupling's sign in p orbitals. That doesn't count as a value, since the fit misses one of the levels by 19 meV.", "Without the coupling, the conduction edge isn't a threefold level that lies clear of the other bands, so it gets no split-off energy.", "Spins at the valence edge: the band's two branches lie 6.9 meV apart. The edge lies 0.022 Å⁻¹ from the zone-boundary point k = (0, 0, 1), where time reversal makes them meet, and under 1 meV higher than the band there. Near that point they part by 2αk, with a linear coefficient α of 0.16 eV Å across [0 0 1] and next to nothing along it. The spins turn the opposite way to k as k goes round the point, in Dresselhaus's pattern. Their component along any one axis makes up at most 50% of their squared length, with each direction of k weighted by its splitting squared. Rashba's pattern makes up 0% of the spins' squared length, with the same weights.", "Spins at the conduction edge: the band's two branches lie 9.7 meV apart. The edge is a valley away from the k-points at which time reversal makes them meet, so it has no linear coefficient."]}, "run_times": {"this_property": ["r²SCAN single point, 2 runs (6 atoms): 10 s (4×4×4 k-mesh) and 16 s (256 k-points) on 4 vCPUs (Intel Xeon).", "r²SCAN single point with band energies, 2 runs (6 atoms, 4×4×4 k-mesh): 17 s (bands at 37 k-points) and 21 s (bands at 59 k-points) on 4 vCPUs (Intel Xeon).", "r²SCAN+SOC single point with band energies (6 atoms, 4×4×4 k-mesh, with a search for the band edges over many further k-points): 15 s on 16 vCPUs (Intel Xeon).", "Together these used 8.3 vCPU-minutes."]}}